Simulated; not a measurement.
{"film": "amorphous In–Zn oxide (In:Zn = 5:1)", "defect": "one added H", "series": "Added H atoms in amorphous In–Zn oxide (In:Zn = 5:1), from site to site", "method": "Plane-wave PAW DFT in our DFT code, at the one k-point (¼, ¼, ¼) and at the film's own fixed lattice. r²SCAN found the structures, with the middle of a smooth cutoff at 330 eV in the searches and then at 540 eV. HSE06, DD-PBE0 and HISS are single points at those structures, at 510 eV. DD-PBE0 has 1/ε∞ = 0.244 of exact exchange, by the film's calculated ε∞, and HISS is a double range-separated hybrid. An even number of electrons was relaxed without spin, and then tested for a lower magnetic state in r²SCAN, but in the hybrids only at saddles with a narrow gap. \"HSE06, relaxed\" is no single point, but has each structure converged again in HSE06. At each charge DFT relaxed starting structures about the site, and for a full shell that stayed there a learned potential proposed more. The lowest form at the site was taken, which needn't be the lowest in the cell. Where hops were searched, it then settled, step by step, into any lower minimum that it reaches with its electrons kept, either over less than 0.2 eV or, if that minimum is no hop away, by a way no higher than its lowest hop. Values are for the settled form unless they say otherwise. H was searched throughout one sphere, of radius 3.5 Å about an O, so its forms lie at different places. At +1 it's a hydroxyl. At −1 it was searched as H⁻ on metal, and separately as a hydroxyl beside two electrons that metals trap within 4.2 Å of the H, and a level takes the lower of those in each method unless it says otherwise. That second search mostly began by drawing two metals together as the O between them made way. It had no learned potential, hops or settling, so how fast its form arises is unknown, and charge 0 wasn't started from it. A formation energy has the Fermi level at the conduction edge, counts O from ½O₂ and H from ½H₂ at rest, and has Kumagai and Oba's correction for a charge's images. A level (q/q′) is the Fermi level at which those charges tie. Levels are counted from the same method's conduction edge in the perfect cell, with its atoms at rest, so a negative one is in the gap and a positive one in the band. That edge is at Γ, from a 2×2×2 mesh. Electrons that spread over more than a quarter of the atoms are the band's, and give no value. Atoms' shares and charges, lengths and harmonic wavenumbers are r²SCAN's. A free energy adds the ideal gas and three modes for each atom that comes or goes, and no other change in the film's vibrations or edges. To see whether the glass itself had relaxed, each full shell's form was undone, with any missing O put back in the best of up to 25 holes. A form one hop away wasn't, and may include such a gain. It's the end of one of the lowest few hops, and others may end lower. In, Ga and Zn count as bonded to O within 2.65, 2.35 and 2.5 Å, and to H within 2.45, 2.2 and 2.25. A bond to O is broken or made if it passes that by 0.15 Å on both sides. Coordinates are in Å from the O, the vacant site, the H or the middle of two H.", "film's_making": "The film is modelled by 7 cubic, periodic and stoichiometric cells of 174 atoms, with no surface and no hydrogen of their own. A learned potential cooled each from a melt, at 30 K/ps from 1,900 to 700 K, at no pressure. Most compositions were cooled more slowly, but those like this one then tend to crystallise. 1 more of this film's cells was dropped for beginning to crystallise. r²SCAN relaxed the cells to zero pressure, though a cube keeps a shear stress of about 1 GPa, and aged them: it put a vacancy (neutral, and +2) or a proton at each O, or a hydride beside each metal atom, relaxed, undid that and relaxed again, and kept any form that was over 0.04 eV lower with no O–O or metal–metal bond. A wider search can still find lower ones. A sputtered or ALD film isn't made so, and its structure may differ.", "known_errors": "At 34 sites r²SCAN's search was repeated with twice the effort and another seed. Of their 60 forms, 49 kept their energy within 0.05 eV. Seven came out lower, by up to 0.4 eV (about 30% of r²SCAN's gap), and four higher, by up to 0.75. Forms in five compositions were relaxed again in cells eight times as large, in r²SCAN at the lower cutoff and with no new search. Some bare vacancies then gave their electrons to the band, and fell by 0.4 to 1.5 eV (30% of r²SCAN's gap or more), so the small cell can hold forms that a film wouldn't. They were all three neutral ones whose filled level lay within 0.3 eV of the conduction edge, three of 13 from there to 0.7, and seven of nine at +1 within 0.6, but none of 13 deeper forms. With electrons kept at the defect, 39 levels moved by 0.05 eV (root mean square; 4% of that gap), and 81 formation energies by 0.06, but 20 others, in which more than five atoms move over 0.5 Å, by 0.18 (15%). At the same structures, 16 r²SCAN levels differed in VASP by 0.04 eV, and 40 formation energies by 0.07 (root mean squares; 3 and 5% of the gap). From each method's conduction edge, 29 levels lay on average 0.57 eV higher in r²SCAN than in the RPA with G₀W₀'s edge, and 0.40 higher in HSE06 (19 and 14% of G₀W₀'s gap). DD-PBE0's and HISS's differed from the RPA's by 2 and 5% of it (root mean squares), though their gaps are 17% wider. Those tests were made before the hydroxyl was searched at −1. With about twice the starts its energy stayed within 0.05 eV at 17 of 24 sites, fell at six, by up to 0.3 eV (about 25% of r²SCAN's gap), and rose at one, by 0.4. A site then also starts from the whole cell's other minima, which lowered about one in eight, by a median of 0.3 eV and up to 1.2. Others may be missed by as much. In cells eight times as large, 20 forms with two electrons trapped beside one H were relaxed again too. Five of the nine whose filled level lay over r²SCAN's conduction edge or within 0.3 eV of it gave them to the band, but none of 11 deeper ones. With their electrons kept, their levels moved by 0.05 eV (root mean square; 3% of r²SCAN's gap). With the hydroxyl, 13 r²SCAN levels differed in VASP by 0.02 eV (2% of the gap), and 11 lay on average 0.57 eV over the RPA's, HSE06's 0.36 over, DD-PBE0's 0.04 under and HISS's 0.06 over (19, 12, 1 and 2% of G₀W₀'s gap). The correction for images puts its whole charge at the H, which by a model of two point charges lowers its level by about 0.02 eV.", "lab_check": "We found no measured thermodynamic level or formation energy of this defect in an amorphous film, so those and their trends with composition are unchecked. r²SCAN and HSE06 make H a shallow donor in crystalline ZnO, In₂O₃ and β-Ga₂O₃, as H or muonium is observed to be, while DD-PBE0 and HISS put its (+1/−1) level 0.3 eV under β-Ga₂O₃'s conduction edge. In dense amorphous InGaZnO₄ each method makes the lowest H⁺ stabler than the lowest H⁻ up to the conduction edge, in all eight cells, and in HSE06 no neutral atom was stable at any of 58 sites, as measured carriers and muons imply. A hydroxyl beside two trapped electrons, which was searched after that check, is stabler than the cell's lowest H⁺ at the edge in one of them in DD-PBE0 and HISS, and in none in r²SCAN or HSE06. With no bar set, H⁻'s filled level there (at the 50 or so sites where it stood out from the valence band) was on average 27% shallower in HSE06 than a measured state that grows with H but may be OH's, and 3 to 6% deeper in HISS and DD-PBE0. Five of hydrogen's harmonic wavenumbers in crystalline ZnO and In₂O₃ were 5.3% from measured ones in r²SCAN (root mean square, with the stretches' anharmonicity taken out), which just misses our bar of 5%. HSE06's gap of amorphous InGaZnO₄ is 21% under measured ones, and DD-PBE0's and HISS's are 8 to 9% over.", "cell": {"atoms": "In60 Zn12 O102", "side_Å": 13.3, "film's_density_g/cm³": 6.63}, "site": "cell 1, site 108, an O that was chosen at random, apart from its cell's others", "cell's_gap_eV": {"r²SCAN": 0.87, "HSE06": 1.89, "DD-PBE0": 2.52, "HISS": 2.82, "HSE06, relaxed": 1.94}, "calculated_static_permittivity_in_the_correction": 15.4, "charges": [{"charge": "+1", "starting_structures": "55, of which 13 went to another place or bonding", "hydrogen_is": "a hydroxyl", "hydrogen": [{"nearest_O_Å": 0.99, "next_O_Å": 1.88, "between_those_O_Å": 2.83, "nearest_O's_metals": "In at 2.26 Å (6 O), In at 2.32 Å (5 O), In at 2.41 Å (6 O)", "Bader_charge_e": 0.61}], "from_the_chosen_site_Å": 3.05, "film's_change": {"furthest_move": "Zn by 0.52 Å", "move_over_0.5_Å": "1 Zn", "bonds_made": "1 Zn–O"}, "atoms_within_3.5_Å_xyz": "H 0.00 0.00 0.00; O -0.32 0.94 0.08; O -0.03 -1.86 -0.27; In -0.19 1.29 -2.21; O -1.03 -0.54 -2.38; In -0.92 0.72 2.40; O 0.66 -0.90 2.50; In 1.16 2.64 0.24; O 2.49 1.14 1.07; In -0.53 -2.47 1.60; O -2.21 -0.96 1.94; In -1.71 -2.30 -1.48; In 1.68 -2.80 -1.04", "H's_wavenumbers_cm⁻¹": [3282, 1147, 823], "formation_energy_eV": {"r²SCAN": -1.67, "HSE06": -1.51, "DD-PBE0": -1.23, "HISS": -1.11, "HSE06, relaxed": -1.45}, "of_which_the_images'_correction_in_r²SCAN_eV": 0.09, "to_add_for_a_free_energy_eV": {"for its H, against 0.05 bar of H₂": {"100 °C": 0.44, "250 °C": 0.57}}}, {"charge": "0", "searched_without": "any start from the hydroxyl beside trapped electrons, which with one electron may be a form too, and the lowest", "starting_structures": "2, of which 2 gave electrons to the conduction band", "no_form": "r²SCAN found none here, and the hybrids weren't tried."}, {"charge": "−1", "searched_as": "H⁻ on metal", "starting_structures": "45, of which 4 went to another place or bonding and 12 gave electrons to the conduction band", "hydrogen_is": "H on metal", "hydrogen": [{"nearest_O_Å": 2.591, "its_metals": "In at 1.82 Å (5 O)", "Bader_charge_e": -0.46}], "from_the_chosen_site_Å": 2.63, "film's_change": {"furthest_move": "O by 0.57 Å", "move_over_0.5_Å": "1 O, 1 In and 1 Zn", "bonds_broken": "1 In–O", "bonds_made": "1 In–O and 1 Zn–O"}, "atoms_within_3.5_Å_xyz": "H 0.00 0.00 0.00; In 1.49 1.02 0.25; O -0.43 -2.18 1.33; In -0.61 -2.40 -0.86; O -0.45 -0.85 -2.46; In -0.97 1.26 2.16; O 0.98 0.58 2.46; O -0.15 2.67 0.64; O 1.97 1.31 -1.70; O -2.62 0.84 0.99; O 2.83 -0.64 0.57; O -2.48 -1.56 -0.58; In 1.55 -1.61 2.06; In 0.31 1.08 -2.90; In -2.90 0.46 -1.05; O -1.57 2.08 -1.90; In -2.61 -1.33 1.47", "H's_wavenumbers_cm⁻¹": [1488, 676, 605], "highest_filled_Kohn–Sham_level_with_over_8%_on_H,_where_near_or_over_the_valence_edge_eV": {"r²SCAN": -0.66, "HSE06": -1.42, "DD-PBE0": -2.05, "HISS": -2.19, "HSE06, relaxed": -1.49}, "formation_energy_eV": {"r²SCAN": 1.61, "HSE06": 1.45, "DD-PBE0": 1.16, "HISS": 1.04, "HSE06, relaxed": 1.41}, "of_which_the_images'_correction_in_r²SCAN_eV": 0.1, "to_add_for_a_free_energy_eV": {"for its H, against 0.05 bar of H₂": {"100 °C": 0.29}}}, {"charge": "−1", "searched_as": "a hydroxyl beside two trapped electrons", "starting_structures": "100, of which 77 gave electrons to the conduction band, 5 went to another place or bonding and 2 trapped their charge elsewhere in the film", "hydrogen_is": "a hydroxyl", "hydrogen": [{"nearest_O_Å": 1.014, "next_O_Å": 1.53, "between_those_O_Å": 2.54, "nearest_O's_metals": "In at 2.13 Å (6 O), In at 2.42 Å (5 O), In at 2.50 Å (6 O), In at 2.62 Å (5 O)", "Bader_charge_e": 0.61}], "trapped_electrons": {"of_the_highest_filled_level": "In with 5 O has 16% (and gains 0.58 e), In with 5 O has 14% (and gains 0.46 e)", "closest_of_those_metals": "In–In at 2.76 Å, against 2.98 in the perfect film"}, "from_the_chosen_site_Å": 3.08, "film's_change": {"furthest_move": "O by 3.41 Å", "move_over_0.5_Å": "5 O and 2 In", "bonds_broken": "6 In–O and 2 Zn–O", "bonds_made": "6 In–O"}, "atoms_within_3.5_Å_xyz": "H 0.00 0.00 0.00; O 0.35 0.01 0.95; O -0.54 -0.08 -1.43; In 0.06 -2.51 0.31; In -2.51 0.30 -0.55; In 1.97 1.39 1.00; O -2.04 -1.70 0.17; In 0.56 1.48 -2.20; O 2.25 1.62 -0.99; In 0.45 -1.77 -2.33; O -2.44 0.88 1.49; In -0.72 1.47 2.56; O -1.47 2.40 -1.28; O 0.11 2.89 1.15; O -0.40 -2.10 2.38; In 1.58 -1.20 2.76; In -2.43 -1.20 2.19; O 3.16 -0.36 1.41", "H's_wavenumbers_cm⁻¹": [2686, 1179, 1098], "trapped_electrons'_Kohn–Sham_level_eV": {"r²SCAN": -0.07, "HSE06": -0.57, "DD-PBE0": -1.17, "HISS": -1.06, "HSE06, relaxed": -0.77}, "formation_energy_eV": {"r²SCAN": 1.26, "HSE06": 1.11, "DD-PBE0": 0.83, "HISS": 0.89, "HSE06, relaxed": 1.04}, "of_which_the_images'_correction_in_r²SCAN_eV": 0.08, "relaxed_at_+1,_in_r²SCAN_at_the_lower_cutoff": {"over_the_form_given_at_+1_eV": 0.8, "film's_furthest_atom_from_its_first_place_Å": 1.34}}], "level_(+1/−1)_from_the_conduction_edge_eV": {"r²SCAN": 1.47, "HSE06": 1.31, "DD-PBE0": 1.03, "HISS": 1.0, "HSE06, relaxed": 1.24}, "that_level_with_each_form_at_−1_eV": {"searched as H⁻ on metal": {"r²SCAN": 1.64, "HSE06": 1.48, "DD-PBE0": 1.19, "HISS": 1.08, "HSE06, relaxed": 1.43}, "searched as a hydroxyl beside two trapped electrons": {"r²SCAN": 1.47, "HSE06": 1.31, "DD-PBE0": 1.03, "HISS": 1.0, "HSE06, relaxed": 1.24}}, "stable_charge_at_the_conduction_edge,_before_any_hop": {"r²SCAN": "+1", "HSE06": "+1", "DD-PBE0": "+1", "HISS": "+1", "HSE06, relaxed": "+1"}, "those_methods_agree_on_it": true, "notes": ["In the second form at −1, in r²SCAN, the highest filled level lies over the conduction edge or within 0.3 eV of it, so in a larger cell the band may take its electrons.", "In the second form at −1, the film doesn't go back once the defect is undone, but in r²SCAN stays 1.26 eV over where it began."], "note_on_the_runs": "A run of rough relaxations has up to four, with the time of all and the steps of the longest.", "run_times": ["rough r²SCAN relaxations of a search, in our DFT code, 30 runs (174 to 175 atoms): 77 to 628 s each on 8 vCPUs (AMD EPYC).", "relaxations with a learned potential, and not DFT, 2 runs (175 atoms): 7 to 9 s each on one shared H100.", "r²SCAN relaxation and single point, in our DFT code, 6 runs (174 to 175 atoms): 269 to 314 s each on 8 vCPUs (AMD EPYC, Intel Xeon).", "single points in HSE06, DD-PBE0, HISS, with the search for lower states, in our DFT code, 3 runs (174 to 175 atoms): 39 to 64 s each on one H200.", "HSE06 relaxation and single point, in our DFT code, 3 runs (174 to 175 atoms): 21 s each on one H200.", "r²SCAN force constants by finite differences, in our DFT code, 3 runs (175 atoms): 198 to 578 s each on 8 vCPUs (AMD EPYC).", "the molecule H₂ in each method, in our DFT code (2 atoms): 63 s on one H200.", "rough r²SCAN relaxations of a search, in our DFT code, 27 runs (174 to 175 atoms): 282 to 2,710 s each on 4 vCPUs (AMD EPYC, Intel Xeon).", "single points in HSE06, DD-PBE0, HISS, with the search for lower states, in our DFT code (175 atoms): 43 s on one H100.", "HSE06 relaxation and single point, in our DFT code (175 atoms): 25 s on one H100.", "rough r²SCAN relaxations of a search, in our DFT code (174 atoms): 17 s on one H200.", "r²SCAN relaxation and single point, in our DFT code (174 atoms): 19 s on one H200.", "single points in r²SCAN, HSE06, DD-PBE0, HISS, with the search for lower states, in our DFT code (174 atoms): 143 s on one H200.", "single points in HSE06, with the search for lower states, in our DFT code (174 atoms): 45 s on one H200."]}